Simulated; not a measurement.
{"formula": "WTe2", "space_group": "P6_3/mmc", "property": "orbital make-up of the electronic states", "method": {"name": "r²SCAN+rVV10, with Löwdin's projections of the states", "program": "our DFT code", "known_error": "In our tests on 61 crystals, our DFT code and VASP agreed within 0.05 eV on a centre and 1 point on a share nine times in ten, but another choice of orbitals often changes a share by 10 to 60% of itself, and typically moves a centre by 0.1 eV, or by 0.3 for an early metal's d and 0.7 for a metal's p."}, "notes": ["Our DFT code projects the states on free atoms' orbitals, made orthogonal by Löwdin's method, and our own script averages over energy, so counts and shares are approximate.", "A shell's centre is the mean energy of the middle 80% of its filled states, over all its element's atoms, and its marks are the means around their 10% and 90% points. Its count includes its share of the bonds, so a formally empty shell has one too.", "Energies are from the valence-band top, and states are counted down to −17 eV. A shell may have gaps between its marks, so its centre is a mean and needn't be a level. Weight in a distant band can pull a mark far out, and the centre too.", "The shares of the highest filled and the lowest empty state are means over any states that are degenerate with them. Those within 0.3 eV can differ, since a flatter band nearby can outweigh that state.", "The rest of the states lies in shells that aren't named, such as most elements' outer s, or in no orbital, as between the atoms. Most metals' empty p shells aren't projected on, so their neighbours' counts and shares take in part of that weight.", "These states are calculated without spin–orbit coupling, which would split Te 5p and W 5d.", "The remaining notes are on the crystal's structure and ground state.", "A real form can lie above another if it is made at high pressure or temperature. DFT can also misrank two forms, as r²SCAN puts rutile above anatase, and hcp Co above bcc.", "Without spin–orbit coupling, a narrow gap in r²SCAN+rVV10 of a compound of Sb, Te, Hg or Tl can be too wide as well as too narrow.", "With spin–orbit coupling a gap in r²SCAN+rVV10 is usually too narrow, so it needn't be nearer the real one than the gap without."], "caution": "The crystal's structure or ground state is in some doubt; see the notes after the results.", "values": {"filled_shells": {"W 5d": {"electrons_per_atom": 5.2, "centre_eV": -2.49, "lower_mark_eV": -6.6, "upper_mark_eV": -0.6}, "Te 5s": {"electrons_per_atom": 1.8, "centre_eV": -11.46, "lower_mark_eV": -12.8, "upper_mark_eV": -6.6}, "Te 5p": {"electrons_per_atom": 4.1, "centre_eV": -3.3, "lower_mark_eV": -5.7, "upper_mark_eV": -1.1}}, "shares_within_0.3_eV_of_the_valence_band_top_percent": {"W 5d": 72, "Te 5p": 22, "Te 5s": 3, "the rest": 4}, "shares_within_0.3_eV_of_the_conduction_band_bottom_percent": {"W 5d": 68, "Te 5p": 21, "Te 5s": 2, "the rest": 9}, "shares_of_the_highest_filled_state_percent": {"W 5d": 82, "Te 5p": 16, "the rest": 2}, "shares_of_the_lowest_empty_state_percent": {"W 5d": 60, "Te 5p": 29, "Te 5s": 3, "the rest": 8}}, "structure": {"cell": {"a": 3.539, "c": 14.211}, "sites": [["W", "2c", "1/3", "2/3", 0.25], ["Te", "4f", "1/3", "2/3", 0.6234]], "relaxed_in": "r²SCAN+rVV10", "starting_structure": "a calculated one from the Materials Project"}, "ground_state": {"method": "r²SCAN+rVV10", "program": "our DFT code", "energy_above_hull_meV_per_atom": 30, "magnetic_order": "none"}, "notes_on_the_results": {"notes": ["The remaining notes are on the crystal's structure and ground state.", "The crystal lies 30 meV per atom above another structure of this formula, one from the Materials Project in space group Pmn2_1."]}, "run_times": {"this_property": ["Our DFT code, r²SCAN+rVV10 single point with density of states (6 atoms, 192 k-points, 1,296-point k-mesh for the density of states): 8 s on 16 vCPUs (AMD EPYC)."]}}